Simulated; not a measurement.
{"formula": "Rh7Al", "space_group": "Fm-3m", "property": "plasma frequency and Fermi velocity", "method": {"name": "r²SCAN", "program": "The DFT code and BoltzTraP2 26.3.1", "known_error": "In our tests on 28 metals, its plasma frequencies missed the measured ones by 13% in the median and were mostly too high, most of all in the magnets Fe and FeSn, at 1.7 and 2.6 times the measured."}, "notes": ["BoltzTraP2 interpolated the bands from 1059 irreducible k-points. The sums over the Fermi surface are at 300 K, without spin–orbit coupling. The plasma frequency is Drude's, unscreened. All electrons are taken to have one mean free path λ, which isn't calculated. Correlations that make electrons heavier are left out."], "structure": {"cell": {"a": 7.59}, "sites": [["Rh", "4a", 0, 0, 0], ["Rh", "24d", 0, 0.25, 0.25], ["Al", "4b", 0.5, 0.5, 0.5]], "relaxed_in": "r²SCAN", "starting_structure": "a calculated one from the Alexandria database"}, "values": {"plasma_frequency_eV": 7.41, "rms_fermi_velocity_1e5_m_per_s": 5.55, "resistivity_times_mean_free_path_1e-16_ohm_m2": 5.26}, "ground_state": {"method": "r²SCAN", "program": "dft", "energy_above_hull_meV_per_atom": 8, "magnetic_order": "none"}, "notes_on_the_results": {"notes": ["On their own k-mesh, these sums have 0.93 states per eV and atom at the Fermi level."]}, "run_times": {"this_property": ["r²SCAN single point with band energies, 3 runs (8 atoms, 432 k-points): from 9 s (bands at 72 k-points) to 18 s (bands at 165 k-points) on 4 vCPUs (AMD EPYC), summing to 37 s.", "r²SCAN single point with band energies, 6 runs (8 atoms, 432 k-points): from 8 s (bands at 320 k-points) to 20 s (bands at 1,059 k-points) on 16 vCPUs (AMD EPYC), summing to 66 s.", "BoltzTraP2, band interpolation and Boltzmann transport, 5 runs (8 atoms, 12 bands): from 10 s (35 irreducible k-points) to 28 s (1,059 irreducible k-points) on 4 vCPUs (AMD EPYC), summing to 84 s.", "Together these used 26 vCPU-minutes."]}}